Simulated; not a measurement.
{"formula": "LaAs2", "space_group": "P2_1/c", "property": "Seebeck coefficient against doping and temperature", "of": {"carriers": "electrons"}, "method": {"name": "Boltzmann equation at a constant relaxation time, on r²SCAN's bands with spin–orbit coupling and without rVV10", "program": "The DFT code and BoltzTraP2 26.3.1", "known_error": "In our tests on 18 doped crystals with gaps under 1 eV in r²SCAN, it missed 76 measured coefficients by 24 μV/K in the median, and nine in ten by under 100. Our checks add no k-points between the lines that a note describes, so a value can occasionally be off by several times what they show, above all where many bands cross near an edge, as in a supercell."}, "notes": ["The undoped values hang on the gap, and the coefficient above all on the assumption that electrons and holes have the same relaxation time. At 300 K they hold only for a perfect crystal, since a real one's defects can outnumber so few carriers.", "Each mass is that of one parabolic band with as many electrons and the same conductivity or Seebeck coefficient. Those are of the electrons alone, and count the undoped crystal's own among them.", "The values without an axis are for grains of all orientations side by side. In so low a symmetry the axes are the conductivity's principal ones, which are found anew at each doping and temperature.", "While one sign of carrier conducts, the coefficient depends on how the relaxation time changes with energy, and not on its length. The second set of values has scattering in proportion to the density of states, which in doped crystals missed measurements by more, nearly always falling short, and sometimes had the wrong sign.", "The highest power factor is sought among the dopings of 10¹⁷ to 10²¹ per cm³ that give the coefficient the carriers' own sign, and leave the Fermi level within 0.5 eV of the gap.", "Doping only moves the Fermi level in the static crystal's bands, which is crude at 10²¹ per cm³. Phonon drag and polarons are left out, and whether the crystal can be so doped or so heated isn't calculated."], "caution": "Some of these results are doubtful; see the notes after them.", "structure": {"cell": {"a": 4.24, "b": 6.935, "c": 10.683, "beta": 106.6}, "sites": [["La", "4e", 0.0877, 0.1847, 0.361], ["As", "4e", 0.284, 0.6228, 0.4506], ["As", "4e", 0.4649, 0.15, 0.6704]], "relaxed_in": "r²SCAN+rVV10", "starting_structure": "a calculated one from the Materials Project"}, "values": {"net_doping_per_cm3": [1e+18, 1e+19, 1e+20, 1e+21], "seebeck_coefficient_microvolt_per_K": {"300 K": [-466, -282, -113, -29], "600 K": [-71, -272, -183, -62], "900 K": [-42, -97, -212, -93]}, "seebeck_coefficient_with_scattering_by_density_of_states_microvolt_per_K": {"300 K": [-404, -223, -78, 9], "600 K": [-90, -233, -132, 6], "900 K": [-73, -108, -153, -12]}, "seebeck_coefficient_by_axis_microvolt_per_K": {"best conducting": {"300 K": [-460, -273, -105, -19], "600 K": [-83, -273, -169, -81], "900 K": [-34, -90, -193, -111]}, "second": {"300 K": [-469, -292, -122, -41], "600 K": [-16, -259, -199, -41], "900 K": [-37, -95, -231, -67]}, "third": {"300 K": [-490, -302, -126, -26], "600 K": [-170, -295, -197, -69], "900 K": [-81, -125, -226, -109]}}, "conductivity_over_relaxation_time_1e18_per_ohm_m_s": {"300 K": [0.057, 0.56, 5.5, 38], "600 K": [0.41, 0.67, 5.2, 36], "900 K": [1.8, 1.9, 4.9, 33]}, "conductivity_over_relaxation_time_by_axis_1e18_per_ohm_m_s": {"best conducting": {"300 K": [0.1, 1.0, 9.3, 48], "600 K": [0.64, 1.1, 8.2, 45], "900 K": [2.7, 2.8, 7.3, 42]}, "second": {"300 K": [0.047, 0.46, 4.9, 47], "600 K": [0.43, 0.63, 4.9, 44], "900 K": [1.9, 2.0, 5.1, 40]}, "third": {"300 K": [0.021, 0.21, 2.4, 19], "600 K": [0.16, 0.29, 2.4, 18], "900 K": [0.83, 0.89, 2.4, 18]}}, "undoped_seebeck_coefficient_microvolt_per_K": {"300 K": -5, "600 K": -27, "900 K": -36}, "undoped_seebeck_coefficient_with_scattering_by_density_of_states_microvolt_per_K": {"300 K": -22, "600 K": -55, "900 K": -68}, "undoped_seebeck_coefficient_by_axis_microvolt_per_K": {"best conducting": {"300 K": -73, "600 K": -37, "900 K": -27}, "second": {"300 K": 171, "600 K": 28, "900 K": -31}, "third": {"300 K": -300, "600 K": -144, "900 K": -76}}, "undoped_conductivity_over_relaxation_time_1e18_per_ohm_m_s": {"300 K": 0.0093, "600 K": 0.4, "900 K": 1.8}, "undoped_conductivity_over_relaxation_time_by_axis_1e18_per_ohm_m_s": {"best conducting": {"300 K": 0.015, "600 K": 0.63, "900 K": 2.7}, "second": {"300 K": 0.01, "600 K": 0.43, "900 K": 1.9}, "third": {"300 K": 0.0027, "600 K": 0.15, "900 K": 0.83}}, "undoped_carriers_of_each_sign_per_cm3": {"300 K": 8.3e+16, "600 K": 4.1e+18, "900 K": 2.1e+19}, "fermi_level_above_the_conduction_band_bottom_eV": {"300 K": [-0.07, -0.01, 0.09, 0.35], "600 K": [-0.13, -0.08, 0.06, 0.33], "900 K": [-0.12, -0.11, 0.01, 0.3]}, "conductivity_mass_in_electron_masses": {"300 K": [0.5, 0.5, 0.51, 0.75], "600 K": [0.53, 0.53, 0.55, 0.78], "900 K": [0.59, 0.59, 0.61, 0.85]}, "seebeck_mass_in_electron_masses": {"300 K": [0.87, 0.88, 0.9, 0.98], "600 K": [0.89, 0.89, 0.9, 1.1], "900 K": [0.93, 0.93, 0.94, 1.1]}, "highest_power_factor_over_relaxation_time_1e10_W_per_m_K2_s": {"300 K": 7.2, "600 K": 18, "900 K": 31}, "doping_at_that_power_factor_per_cm3": {"300 K": 7e+19, "600 K": 2e+20, "900 K": 4e+20}, "seebeck_coefficient_at_that_power_factor_microvolt_per_K": {"300 K": -133, "600 K": -145, "900 K": -135}, "gap_of_these_bands_eV": 0.28}, "ground_state": {"method": "r²SCAN+rVV10", "program": "dft", "energy_above_hull_meV_per_atom": 0, "magnetic_order": "none"}, "notes_on_the_results": {"notes": ["The undoped crystal's own electrons and holes change the coefficient by 10 μV/K or more up to 10¹⁹ per cm³ at 600 K and up to 10²⁰ at 900 K, and the second set's often at heavier doping and lower temperature too. Those values hang on the gap, and on giving electrons and holes the same relaxation time. r²SCAN usually makes a gap too narrow. HSE06 gives these bands a gap of 0.37 eV.", "The bands have a gap of 0.28 eV, against a gap of 0.30 eV without spin–orbit coupling. r²SCAN puts empty f bands too low and filled ones too high, so these results would be unreliable if the narrow f bands of La lay near a band edge, which this calculation doesn't tell.", "Within 0.3 eV of their bottom, the conduction bands have minima at the zone-boundary point k = (0, 0.5, 0.5) (one valley) and at the zone-boundary point k = (0, 0.5, 0.5) (one valley, 0.03 eV higher). Here k is in the reciprocal axes of the conventional cell. Valleys with a barrier of under 15 meV between them count as one. Where two bands cross, the interpolation can make the crossing look like a valley.", "The sums count the calculated bands' states within 1.2 eV of the band edges, with BoltzTraP2's limit on the Fermi function's argument (fd._FD_XMAX) set to 60. For the second set, our script finds the mean squared velocity at each energy in bins of 0.005 meV, on up to eight randomly shifted k-meshes.", "BoltzTraP2 interpolated the bands from 1,131 k-points that symmetry leaves distinct, and misses further points near the edges by about 1 meV. The crystal's lattice planes lie up to 10.2 Å apart, so each k-point near a band edge was put on a line of 12 across the zone, at right angles to those planes. As a check, the sums were repeated with lines of half as many, and with a Fourier series that is smoother from one line to the next, and on a coarser mesh of the interpolated bands, each time with other random shifts. That changes the given tables of Seebeck coefficients and conductivities by 5% or less, with a coefficient's size taken as at least 86 μV/K and at most 500.", "The remaining notes are on the crystal's structure and ground state.", "In r²SCAN+rVV10, a gap as narrow as this crystal's is often half the real one, or less."]}, "run_times": {"this_property": ["r²SCAN single point, 2 runs (12 atoms): 11 s (36 k-points) and 24 s (126 k-points) on 4 vCPUs (AMD EPYC).", "r²SCAN single point with band energies, 2 runs (12 atoms, 72 k-points): 12 s (bands at 47 k-points) and 20 s (bands at 157 k-points) on 16 vCPUs (AMD EPYC).", "r²SCAN single point with band energies (12 atoms, 72 k-points, bands at 10 k-points): 15 s on 4 vCPUs (AMD EPYC).", "r²SCAN+SOC single point with band energies, 8 runs (12 atoms, 72 k-points): from 37 s (bands at 44 k-points) to 7.5 min (bands at 218 k-points) on 16 vCPUs, summing to 22 min.", "BoltzTraP2, band interpolation and Boltzmann transport, 4 runs (12 atoms, 9 bands): from 10 s (915 irreducible k-points) to 22 s (1,131 irreducible k-points) on 4 vCPUs (AMD EPYC), summing to 57 s.", "BoltzTraP2, band interpolation and search for valleys (12 atoms, 9 bands, 484 irreducible k-points): 4 s on 4 vCPUs (AMD EPYC).", "Together these used 6.1 vCPU-hours."]}}